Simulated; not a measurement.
{"formula": "Cd4As2Br3", "space_group": "Pa-3", "property": "the band gap in LAK, TASK, mTASK or HLE17, semilocal stand-ins for a hybrid", "method": {"name": "a meta-GGA made for gaps, starting from the crystal as relaxed in r²SCAN+rVV10", "program": "VASP 6.6.1", "settings": {"functional": "mTASK"}, "run_in": "mTASK", "in_general": "Each meta-GGA is self-consistent on the ground state's structure and magnetic order, without spin–orbit coupling. Against measured gaps, our mean signed errors for s–p semiconductors and for insulators over 4.5 eV were: TASK +0.1 and −0.5 eV, mTASK +0.4 and +0.5, LAK −0.2 and −2.4, HLE17 −0.3 and −1.7, and r²SCAN −0.6 and −2.5. All were low for oxides with empty d shells, and TASK averaged −0.7 in oxides and fluorides. VASP gives the levels, and our own scripts find the band edges. Any check in GPAW calls Libxc through a wrapper of our own for LAK and HLE17, and makes some of its PAW files afresh."}, "structure": {"cell": {"a": 12.62}, "sites": [["Cd", "8c", 0.2186, 0.2186, 0.2186], ["Cd", "24d", 0.0139, 0.7485, 0.4742], ["As", "8c", 0.101, 0.101, 0.101], ["As", "8c", 0.4453, 0.4453, 0.4453], ["Br", "24d", 0.0679, 0.7389, 0.6888]], "relaxed_in": "r²SCAN+rVV10", "starting_structure": "a measured one from the Crystallography Open Database"}, "values": {"band_gap_in_mTASK_in_eV": 2.53, "excess_of_the_least_direct_gap_over_the_band_gap_in_mTASK_in_eV": 0}, "notes_on_the_results": {"notes": ["Band gap in mTASK, by VASP, on the structure that r²SCAN+rVV10 gave: 2.53 eV, direct, at Γ.", "Band gap in r²SCAN+rVV10 itself, by our DFT code in the ground state: 1.45 eV, direct, at Γ."]}, "run_times": {"this_calculation": ["VASP, mTASK ground state and band-edge search (72 atoms, 2×2×2 k-mesh): 3.2 h on 60 vCPUs (AMD EPYC)."]}}